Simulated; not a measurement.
{"formula": "C8H4N2O2", "space_group": "P2_1/c", "property": "effective masses", "method": {"name": "r²SCAN+rVV10 without spin–orbit coupling or phonons, as the bare bands' conductivity masses, averaged over each edge's carriers at 300 K", "program": "The DFT code and BoltzTraP2 26.3.1", "known_error": "We have no test on crystals of molecules or on bands as narrow as its electrons', whose masses depend strongly on the functional, and whose real carriers often hop as small polarons."}, "notes": ["A carrier's mass is the harmonic mean over directions.", "The distance to the next band is the least at one k-point, among the states within 0.1 eV of the edge.", "Coordinates of k are in the reciprocal axes of the conventional cell.", "The remaining notes are on the crystal's structure and ground state.", "In a crystal of molecules, the gap in r²SCAN+rVV10 was typically 35 to 45% narrower than by G₀W₀ in our tests."], "values": {"electron_mass_mₑ": 11, "electron_masses_by_direction_mₑ": {"along b": 6.1, "at 6° from the normal to the bc plane": 11, "at 6° from c": 33}, "electron_density_of_states_mass_mₑ": 12, "effective_density_of_conduction_states_at_300_K_per_cm3": 1e+21, "conduction_bottom_at": "zone-boundary point k = (0.5, 0.5, 0)", "distance_to_the_next_conduction_band_eV": 0.0, "hole_mass_mₑ": 2.1, "hole_masses_by_direction_mₑ": {"along b": 1.1, "at 27° from [101]": 2.2, "along [10−1]": 9.1}, "hole_density_of_states_mass_mₑ": 2.5, "effective_density_of_valence_states_at_300_K_per_cm3": 9.6e+19, "valence_top_at": "Γ", "distance_to_the_next_valence_band_eV": 0.0}, "structure": {"cell": {"a": 7.313, "b": 3.603, "c": 11.964, "beta": 98.4}, "sites": [["C", "4e", 0.0476, 0.1369, 0.392], ["C", "4e", 0.1252, 0.0104, 0.5973], ["C", "4e", 0.1661, 0.1397, 0.4927], ["C", "4e", 0.4001, 0.2171, 0.6231], ["H", "4e", 0.0867, 0.2387, 0.3138], ["H", "4e", 0.4615, 0.6928, 0.3438], ["O", "4e", 0.3435, 0.227, 0.0108], ["N", "4e", 0.2803, 0.0654, 0.678]], "relaxed_in": "r²SCAN+rVV10", "starting_structure": "a measured one from the Crystallography Open Database"}, "ground_state": {"method": "r²SCAN+rVV10", "program": "dft", "energy_above_hull_meV_per_atom": 303, "magnetic_order": "none"}, "notes_on_the_results": {"notes": ["Two bands meet at the conduction bottom, to within 5 meV."]}, "run_times": {"this_property": ["r²SCAN+rVV10 single point with band energies, 5 runs (32 atoms, 36 k-points): from 6 s (bands at 55 k-points) to 16 s (bands at 320 k-points) on 16 vCPUs (AMD EPYC), summing to 60 s.", "BoltzTraP2, band interpolation and Boltzmann transport (32 atoms, 4 bands, 576 irreducible k-points): 5 s on 4 vCPUs (AMD EPYC).", "Together these used 16 vCPU-minutes."]}}